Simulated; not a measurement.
{"material": "amorphous Sb₄₁Te₃₀S₂₉", "family": "selector and phase-change alloys", "design": {"base": "Sb", "second": "S", "second_percent": 29, "third": "Te", "third_percent": 30, "fourth": null, "fourth_percent": 0}, "nominal_atomic_percent": {"S": 29.0, "Sb": 41.0, "Te": 30.0}, "method": "One cell of this glass, which learned potentials quenched from the melt and DFT then relaxed. One cell's values scatter about the glass's. The melts were cooled under a load, which was chosen to bring six trial glasses near their measured densities. So fast a quench leaves more disorder than a real glass has, and the composition may really crystallise or unmix. VASP then calculated the cells in r²SCAN+rVV10 at one k-point, without spin. A cell counts as relaxed if no force is over 0.15 eV/Å. A learned potential proposes how the ions follow a strain or a field, and directions in which it slides are pinned. That can leave one cell's modulus a fifth too high. The moduli are Voigt's averages, an upper bound. Neighbours are counted within 0.4 Å of the sum of their covalent radii but not across four-membered rings, and their means are over the atoms. The mean bond length averages each kind of bond's median. The formation energy is from the elements' crystals and molecules, whose runs had their own cutoff and k-meshes, with no correction. The electrons' responses are plain r²SCAN's. The spectrum is of independent electrons on a finer mesh, with the empty bands raised by HSE06's shift. Tauc's line is fitted where α is 100,000 to 400,000 per cm. The index is at 1550 nm, from that spectrum alone. The index leaves out the defects' absorption, below the Tauc gap or under 0.25 eV in r²SCAN. A nearly gapless cell's index can be a fifth from the others'.", "check_against_measurements": {"summary": "Against measurements on chalcogenide films and glasses, this method's mean error, and its root-mean-square error in a change, were: density 3% low and 4% (32 cases, and 1 with no value); Young's modulus 14% low and 20% (32 cases); index 7% high and 11% (18 cases); dielectric constant κ 4% high and 24% (8 cases, and 2 with no value); Tauc gap 22% low and 29% (27 cases). Over amorphous materials of all sorts, they were 1% high and 2% for 50 bond lengths, and 1% high and 13% for 53 coordination numbers. Between like materials the Tauc gap did no better than predicting no change. There were too few cases to judge dielectric constant κ. No formation energy or thermal conductivity was compared.", "properties": {"density": {"bar": "met", "least_change_taken_as_resolved": "10%"}, "Young's modulus": {"bar": "missed, with an error in a change of 20%, against a bar of 13% and 44% for predicting no change", "least_change_taken_as_resolved": "22%"}, "refractive index": {"bar": "missed, with an error in a change of 11%, against a bar of 3.5% and 22% for predicting no change", "least_change_taken_as_resolved": "13%"}, "mean bond length": {"bar": "missed, with an error in a change of 2.7% among films, against a bar of 2% and 22% for predicting no change", "least_change_taken_as_resolved": "4%"}, "mean coordination number": {"bar": "missed, with an error in a change of 13% (15% among films), against a bar of 10% and 69% for predicting no change", "least_change_taken_as_resolved": "17%"}}, "failed": {"Tauc gap, between like materials": "an error in a change of 29%, against a bar of 9% and 24% for predicting no change"}}, "atoms_in_the_cell": {"S": 28, "Sb": 40, "Te": 29}, "density_g_per_cm3": 5.159, "youngs_modulus_gpa": 22.392, "mean_coordination": 2.66, "mean_bond_length_angstrom": 2.721, "formation_energy_ev_per_atom": -0.108, "static_dielectric_constant": 41.312, "refractive_index": 3.909, "tauc_gap_ev": 0.963, "bulk_modulus_gpa": 18.788, "shear_modulus_gpa": 8.603, "electronic_dielectric_constant": 14.577, "hse06_gap_between_levels_at_gamma_ev": 1.096, "failures": [], "structure_from_the_learned_potential": {"cubic_cell_side_angstrom": 14.412, "positions_angstrom": {"S": [[7.313, 8.385, 10.026], [7.261, 13.974, 1.982], [6.472, 7.616, 6.579], [10.463, 14.244, 10.479], [4.009, 0.29, 1.297], [0.824, 13.128, 9.532], [8.204, 3.157, 8.673], [9.693, 2.352, 13.912], [2.438, 2.078, 12.568], [8.47, 11.328, 11.49], [5.636, 9.367, 13.002], [8.887, 8.334, 13.38], [7.479, 5.237, 0.792], [7.695, 1.14, 5.25], [9.755, 8.346, 5.571], [4.238, 5.297, 6.194], [5.141, 10.572, 8.172], [10.324, 11.094, 8.039], [0.858, 7.432, 2.254], [4.504, 6.829, 2.956], [10.9, 2.543, 5.327], [13.861, 10.232, 7.943], [12.309, 5.714, 5.179], [0.657, 2.271, 9.288], [10.52, 10.967, 0.651], [4.648, 1.77, 7.154], [11.702, 3.662, 2.249], [4.026, 13.856, 9.592]], "Sb": [[5.55, 13.031, 0.354], [11.711, 8.964, 14.27], [10.017, 12.387, 5.83], [9.642, 2.628, 3.139], [10.302, 12.665, 12.465], [9.461, 9.129, 11.032], [10.342, 4.768, 6.259], [3.136, 3.713, 7.757], [13.428, 3.625, 13.196], [4.262, 7.291, 7.676], [5.375, 0.191, 3.431], [7.434, 2.798, 0.594], [5.294, 12.689, 6.907], [10.046, 9.585, 3.391], [5.095, 9.022, 3.902], [13.802, 3.604, 7.654], [0.959, 9.765, 2.91], [3.314, 9.612, 13.806], [7.84, 5.707, 9.021], [3.481, 3.218, 0.01], [7.409, 9.622, 7.705], [9.381, 0.615, 7.007], [1.279, 0.284, 7.592], [10.943, 4.468, 0.068], [12.807, 0.647, 10.821], [12.422, 12.081, 8.868], [13.788, 7.948, 9.964], [1.175, 0.617, 0.019], [13.266, 1.015, 3.934], [6.424, 5.96, 13.043], [5.224, 12.231, 11.067], [12.717, 12.274, 1.718], [9.054, 2.632, 11.078], [2.293, 6.326, 3.966], [12.105, 7.96, 6.215], [5.685, 1.311, 9.398], [7.542, 10.182, 0.003], [1.737, 11.116, 8.438], [2.206, 5.955, 11.506], [6.664, 3.387, 5.775]], "Te": [[11.85, 3.292, 10.579], [13.957, 6.503, 12.583], [12.756, 0.602, 13.734], [0.836, 3.113, 1.365], [2.384, 8.675, 5.549], [7.506, 13.637, 8.704], [0.729, 13.636, 2.811], [12.488, 11.046, 11.568], [7.302, 11.565, 5.092], [12.8, 10.752, 4.151], [3.451, 6.098, 14.043], [1.282, 3.043, 5.613], [8.446, 5.182, 4.184], [2.545, 8.653, 10.887], [13.035, 14.366, 6.612], [14.396, 10.309, 0.227], [2.26, 12.233, 5.904], [9.093, 5.469, 11.578], [11.427, 7.443, 2.176], [6.767, 14.226, 12.463], [3.872, 10.86, 2.106], [0.72, 6.166, 8.152], [5.147, 5.289, 9.874], [5.134, 3.021, 3.425], [2.941, 12.258, 12.793], [11.276, 7.084, 8.79], [7.449, 8.409, 2.215], [10.814, 14.211, 3.099], [6.02, 3.208, 12.488]]}}, "structure_relaxed_by_dft": {"cubic_cell_side_angstrom": 14.499, "positions_angstrom": {"S": [[7.413, 8.49, 10.053], [7.237, 13.976, 2.011], [6.632, 7.613, 6.579], [10.402, 14.364, 10.628], [3.99, 0.143, 1.199], [0.775, 13.242, 9.597], [8.134, 3.168, 8.648], [9.725, 2.406, 13.838], [2.401, 2.028, 12.614], [8.493, 11.416, 11.638], [5.678, 9.342, 13.003], [8.963, 8.368, 13.422], [7.519, 5.118, 0.836], [7.706, 1.139, 5.417], [10.045, 8.394, 5.599], [4.165, 5.313, 6.175], [5.246, 10.581, 8.094], [10.342, 11.324, 8.125], [1.063, 7.76, 2.096], [4.589, 6.852, 2.949], [11.101, 2.606, 5.92], [13.982, 10.225, 8.129], [12.403, 5.616, 5.273], [0.565, 2.297, 9.358], [10.654, 11.0, 0.671], [4.57, 1.754, 7.169], [11.546, 3.618, 2.21], [4.004, 13.893, 9.625]], "Sb": [[5.639, 13.018, 0.264], [12.004, 9.091, 14.349], [10.154, 12.603, 5.881], [9.453, 2.669, 3.164], [10.29, 12.812, 12.623], [9.524, 9.235, 11.135], [10.322, 4.858, 6.364], [3.105, 3.741, 7.81], [13.524, 3.658, 13.329], [4.402, 7.296, 7.675], [5.268, 0.083, 3.347], [7.609, 2.655, 0.819], [5.473, 12.711, 6.86], [10.236, 9.583, 3.394], [5.3, 9.024, 3.858], [13.836, 3.824, 7.834], [1.133, 10.03, 3.012], [3.381, 9.638, 13.843], [7.826, 5.655, 9.008], [3.631, 3.105, 14.389], [7.539, 9.625, 7.721], [9.511, 0.815, 7.096], [1.16, 0.338, 7.665], [10.946, 4.512, 0.026], [12.742, 0.638, 10.955], [12.489, 12.154, 8.945], [13.911, 8.133, 10.006], [1.108, 0.598, 0.001], [13.205, 1.045, 3.999], [6.42, 5.884, 13.224], [5.361, 12.332, 11.0], [12.734, 12.384, 1.766], [9.005, 2.694, 11.231], [2.289, 6.458, 3.817], [12.393, 7.905, 6.19], [5.697, 1.228, 9.391], [7.544, 10.133, 14.456], [1.789, 11.253, 8.556], [2.146, 5.953, 11.694], [6.588, 3.342, 5.852]], "Te": [[11.81, 3.294, 10.706], [13.996, 6.527, 12.715], [12.754, 0.643, 13.868], [0.813, 3.127, 1.29], [2.304, 8.742, 5.481], [7.519, 13.626, 8.719], [0.663, 13.826, 2.828], [12.591, 11.325, 11.722], [7.531, 11.659, 5.089], [12.898, 10.78, 4.158], [3.443, 6.036, 14.216], [1.154, 3.163, 5.743], [8.431, 5.17, 4.237], [2.644, 8.638, 11.062], [13.054, 14.266, 6.6], [0.033, 10.556, 0.244], [2.226, 12.299, 6.015], [9.051, 5.537, 11.594], [11.605, 7.461, 2.115], [6.762, 14.374, 12.484], [4.08, 10.942, 2.147], [0.874, 6.311, 8.303], [5.129, 5.456, 9.848], [5.197, 2.933, 3.37], [3.072, 12.308, 12.799], [11.482, 7.211, 8.81], [7.562, 8.301, 2.159], [10.803, 14.296, 3.116], [5.895, 3.259, 12.402]]}}, "run_times": ["melt and quench on a learned NEP in LAMMPS, and an anneal on PET-MAD-S 1.6, 6 runs (97 to 103 atoms): 1,112 to 1,325 s each on 4 vCPUs (AMD EPYC).", "r²SCAN+rVV10 relaxation in VASP, 6 runs (97 to 103 atoms): 553 to 2,649 s each on 16 vCPUs (AMD EPYC, Intel Xeon).", "r²SCAN response to a field in VASP, with no result, 2 runs: 8,145 to 10,188 s each on 16 vCPUs (AMD EPYC).", "r²SCAN+rVV10 elastic constants in VASP, 6 runs (97 to 103 atoms): 823 to 1,496 s each on 16 vCPUs (AMD EPYC, Intel Xeon).", "HSE06 levels in VASP, 4 runs (97 to 103 atoms): 168 to 231 s each on 16 vCPUs (AMD EPYC, Intel Xeon).", "r²SCAN optical spectrum in VASP, 4 runs (97 to 103 atoms): 453 to 1,005 s each on 16 vCPUs (AMD EPYC, Intel Xeon).", "r²SCAN response to a field in VASP, 2 runs (97 to 103 atoms): 1,130 to 2,507 s each on 16 vCPUs (AMD EPYC, Intel Xeon).", "r²SCAN+rVV10 force constants in VASP, 2 runs (97 to 103 atoms): 724 to 726 s each on 16 vCPUs (AMD EPYC)."]}